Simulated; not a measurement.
{"formula": "CdGeAs2", "space_group": "I-42d", "property": "the gap and the moments in a hybrid functional", "method": {"name": "a hybrid functional, starting from the crystal as relaxed in r²SCAN+rVV10", "program": "dft", "settings": {"hybrid": "r2SCAN0"}, "run_in": "r²SCAN0", "as_run": ["The DFT code calculated the crystal as relaxed in r²SCAN+rVV10, with no atom moved, in r²SCAN0, which has 25% exact exchange at every range, with the rest of exchange and correlation from r²SCAN."], "in_general": "Bands and any moments are made self-consistent in the hybrid from the ground state's magnetic order, with atoms held and without spin–orbit coupling. The less a crystal screens, the more exact exchange it needs. In our tests against 125 nonmagnetic solids' measured gaps, HSE06 was mostly nearer where PBE0 gave under 5 eV, which averaged 0.5 too wide. PBE0 was nearer above. Beyond 6.5 eV both fell short. The DFT code gives the levels and the moments, and our own scripts find the band edges among them."}, "notes": ["The DFT code calculated the crystal as relaxed in r²SCAN+rVV10, with no atom moved, in r²SCAN0, which has 25% exact exchange at every range, with the rest of exchange and correlation from r²SCAN."], "values": {"band_gap_by_r²SCAN0_in_eV": 1.3}, "structure": {"cell": {"a": 5.956, "c": 11.243}, "sites": [["Cd", "4a", 0, 0, 0], ["Ge", "4b", 0, 0, 0.5], ["As", "8d", 0.2784, 0.25, 0.125]], "relaxed_in": "r²SCAN+rVV10", "starting_structure": "a calculated one from the Materials Project"}, "notes_on_the_results": {"notes": ["Band gap (r²SCAN0): 1.30 eV, direct, at Γ. r²SCAN+rVV10's own gap is 0.16 eV, and direct."]}, "run_times": {"this_calculation": ["r²SCAN0 single point (8 atoms, 75 k-points): 19 s on 16 vCPUs (AMD EPYC).", "r²SCAN0 single point with band energies (8 atoms, 75 k-points, bands at 3 k-points): 39 s on 16 vCPUs (AMD EPYC).", "Together these used 15 vCPU-minutes."]}}